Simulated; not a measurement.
{"formula": "Al2CO", "space_group": "R-3m", "property": "phonon spectrum", "method": {"name": "harmonic phonons by finite displacements in r²SCAN", "program": "The DFT code for the forces and phonopy 4.13 for the interpolation, with our own scripts for the force constants and sums", "known_error": "In our tests of r²SCAN on insulators without moments, the highest optical frequency at Γ, without any longitudinal shift, was typically 1.3% from the measured one (91 crystals) and the entropy at 298 K 1.2% (62), with nine in ten within about 6 and 4%, but one soft polar mode was 30% too low."}, "notes": ["The force constants are from frozen waves at 8 distinct wavevectors, on a superlattice that is at least 12 Å across.", "The LO–TO splitting is from Born charges and ε∞ found by perturbation theory with r²SCAN.", "The optical frequencies at Γ are without the shift of the longitudinal modes.", "The sums over the modes are given whether or not the crystal survives to each temperature, and leave out anharmonicity and thermal expansion.", "An instability between the calculated wavevectors could be missed, as could a weak one to a uniform strain.", "The Debye temperature is that of a Debye spectrum with the same mean frequency, and can lie far from the usual one, which rests on the sound waves.", "The dispersion's lines are in the reciprocal axes of the conventional cell, and run from Γ up to the wave that doubles the primitive cell. A point with * is interpolated, which is least sure for the lowest branches, and can make a real mode imaginary. At ζ = 0 the longitudinal modes have their shift for that direction.", "Wavevectors q are in the reciprocal axes of the conventional cell.", "The remaining notes are on the crystal's structure and ground state.", "The gap in r²SCAN is typically 20 to 30% too narrow, by our tests."], "structure": {"cell": {"a": 3.063, "c": 29.256}, "sites": [["Al", "3a", 0, 0, 0], ["Al", "3b", 0, 0, 0.5], ["Al", "6c", 0, 0, 0.2374], ["C", "6c", 0, 0, 0.1225], ["O", "6c", 0, 0, 0.3019]], "relaxed_in": "r²SCAN", "starting_structure": "a calculated one from the Alexandria database"}, "values": {"has_imaginary_modes": false, "highest_frequency_cm-1": 931, "optical_frequencies_at_gamma_cm-1": [155, 155, 202, 202, 291, 291, 338, 365, 365, 384, 402, 402, 490, 610, 688, 717, 717, 729, 729, 741, 786], "highest_longitudinal_frequency_at_gamma_cm-1": 931, "frequencies_at_zone_boundary_cm-1": {"q = (0, 0, 3/2)": [93, 93, 99, 99, 179, 198, 219, 219, 289, 289, 364, 364, 402, 402, 468, 558, 712, 717, 717, 721, 729, 729, 781, 824], "q = (1/2, 0, 1/2)": [239, 257, 273, 278, 279, 291, 294, 322, 345, 376, 388, 451, 453, 479, 529, 534, 578, 617, 664, 668, 736, 761, 857, 870], "q = (0, 1/2, 1)": [240, 252, 256, 276, 277, 288, 315, 342, 344, 364, 415, 436, 453, 497, 497, 541, 576, 618, 643, 689, 736, 761, 859, 868]}, "dispersion_cm-1": {"(ζ, 0, 0)": {"ζ = 0": [0, 0, 0, 155, 155, 202, 202, 291, 314, 338, 365, 384, 402, 402, 428, 490, 610, 688, 717, 729, 729, 741, 786, 931], "ζ = 3/8*": [215, 242, 256, 257, 281, 290, 299, 314, 349, 368, 408, 443, 446, 473, 482, 546, 574, 613, 643, 701, 736, 757, 859, 887], "ζ = 3/4": [174, 180, 208, 210, 268, 276, 304, 327, 354, 367, 381, 400, 431, 434, 455, 522, 577, 615, 668, 730, 732, 748, 854, 910], "ζ = 9/8*": [114, 115, 152, 182, 193, 236, 253, 289, 293, 323, 362, 404, 411, 419, 442, 531, 600, 647, 700, 721, 736, 754, 823, 907], "ζ = 3/2": [240, 252, 256, 276, 277, 288, 315, 342, 344, 364, 415, 436, 453, 497, 497, 541, 576, 618, 643, 689, 736, 761, 859, 868]}, "(ζ, ζ, 0)": {"ζ = 0": [0, 0, 0, 155, 155, 202, 202, 291, 314, 338, 365, 384, 402, 402, 428, 490, 610, 688, 717, 729, 729, 741, 786, 931], "ζ = 1/6*": [188, 204, 246, 258, 265, 271, 308, 330, 364, 383, 402, 412, 437, 438, 443, 527, 571, 607, 649, 725, 750, 765, 849, 899], "ζ = 1/4": [236, 250, 263, 267, 300, 320, 322, 380, 381, 408, 415, 431, 433, 468, 479, 535, 569, 608, 616, 672, 787, 802, 844, 872], "ζ = 1/3*": [238, 262, 264, 272, 308, 339, 344, 388, 400, 416, 436, 437, 439, 454, 473, 532, 588, 588, 630, 631, 821, 821, 835, 863], "ζ = 1/2": [240, 252, 256, 276, 277, 288, 315, 342, 344, 364, 415, 436, 453, 497, 497, 541, 576, 618, 643, 689, 736, 761, 859, 868]}, "(0, 0, ζ)": {"ζ = 0": [0, 0, 0, 155, 155, 202, 202, 291, 291, 339, 365, 365, 384, 402, 402, 596, 688, 717, 717, 729, 729, 730, 786, 821], "ζ = 3/8*": [25, 25, 48, 149, 149, 206, 206, 291, 291, 315, 365, 365, 402, 402, 404, 591, 691, 717, 717, 729, 729, 729, 785, 822], "ζ = 3/4*": [49, 49, 95, 135, 135, 212, 212, 277, 290, 290, 364, 364, 402, 402, 434, 579, 699, 717, 717, 727, 729, 729, 783, 822], "ζ = 9/8*": [73, 73, 117, 117, 142, 217, 217, 234, 290, 290, 364, 364, 402, 402, 458, 565, 707, 717, 717, 724, 729, 729, 782, 823], "ζ = 3/2": [93, 93, 99, 99, 179, 198, 219, 219, 289, 289, 364, 364, 402, 402, 468, 558, 712, 717, 717, 721, 729, 729, 781, 824]}}, "density_of_states": {"bin_width_cm-1": 50, "percent_of_modes": [0, 0, 1, 3, 8, 12, 9, 10, 12, 6, 5, 4, 7, 4, 5, 5, 3, 5, 1]}, "mean_frequency_cm-1": 473, "mean_frequency_by_element_cm-1": {"Al": 383, "C": 669, "O": 457}, "debye_temperature_of_the_mean_frequency_K": 907, "widest_gap_cm-1": 0, "zero_point_energy_meV_per_atom": 88.0, "vibrational_free_energy_meV_per_atom": {"50 K": 88, "100 K": 88, "200 K": 84, "298 K": 74, "600 K": 14, "1000 K": -120}, "vibrational_entropy_J_per_K_mol_atoms": {"50 K": 0.1, "100 K": 1.4, "200 K": 6.5, "298 K": 12.1, "600 K": 25.8, "1000 K": 37.6}, "isochoric_heat_capacity_J_per_K_mol_atoms": {"50 K": 0.5, "100 K": 3.8, "200 K": 11.5, "298 K": 16.4, "600 K": 22.1, "1000 K": 23.8}, "isochoric_specific_heat_at_298_K_J_per_g_K": 0.802, "mean_on_site_force_constant_N_per_m": {"Al": 274, "C": 345, "O": 219}, "rms_displacement_along_one_axis_at_298_K_Å": {"Al": 0.06, "C": 0.06, "O": 0.066}, "rms_displacement_along_one_axis_at_0_K_Å": {"Al": 0.044, "C": 0.05, "O": 0.052}, "rms_displacement_by_axis_at_298_K_Å": {"Al": {"c": 0.061, "perpendicular to c": 0.06}, "C": {"c": 0.067, "perpendicular to c": 0.056}, "O": {"c": 0.057, "perpendicular to c": 0.07}}}, "ground_state": {"method": "r²SCAN", "program": "dft", "energy_above_hull_meV_per_atom": 85, "magnetic_order": "none"}, "notes_on_the_results": {"notes": ["The zone's boundary is listed only where a wave doubles the cell. The softest mode there has 78% of its kinetic energy on Al and 21% on C, and moves the atoms mostly perpendicular to c. Al moves furthest.", "The spectrum has no gap wider than 6 cm⁻¹."]}, "run_times": {"this_property": ["r²SCAN single point, 11 runs (8 atoms, 512 k-points): 9 to 19 s each on 4 vCPUs (AMD EPYC), summing to 3.1 min.", "r²SCAN single point, 51 runs: from 9 s (16 atoms, 256 k-points) to 31 s (32 atoms, 128 k-points) on 16 vCPUs (AMD EPYC), summing to 14 min.", "r²SCAN DFPT permittivity and Born charges with their ground state (8 atoms, 338 k-points, further k-points of its own for the field's response): 11 s on 16 vCPUs (AMD EPYC).", "phonopy, phonon spectrum and thermal properties from given force constants (8 atoms): 3 s on 4 vCPUs (AMD EPYC).", "phonopy, phonon density of states from given force constants (8 atoms): 2 s on 4 vCPUs (AMD EPYC).", "phonopy, phonon dispersion from given force constants (8 atoms): 2 s on 4 vCPUs (AMD EPYC).", "Together these used 4.0 vCPU-hours."]}}